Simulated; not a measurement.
{"formula": "BaVO3", "space_group": "P1", "property": "vacancy", "of": {"defect": "O vacancy", "site": ["O", "1a", 0.1985, 0.186, 0.1873], "charge": 0}, "method": {"name": "r²SCAN+U (U = 1 eV on V) supercell, relaxed in a fixed cell", "program": "dft", "known_error": ""}, "notes": ["It is in an antiferromagnetic supercell of 100 atoms that repeats every 11.4 Å.", "With a U, the energy of elemental O has a shift that is fitted to measured formation enthalpies.", "In the compound the chemical potential of O is at most its element's, and wherever it is lower, the vacancy costs less by as much.", "Only the neutral defect was calculated, though in a crystal with a gap a charged one may cost less.", "An element's sites are numbered in the order in which the structure lists them.", "The remaining notes are on the crystal's structure and ground state.", "In our tests on oxides, the gap in r²SCAN with a U missed measured ones by 0.5 eV on average, and was about as often too wide as too narrow.", "r²SCAN+U can choose the wrong magnetic order, or give one to a crystal that really has none.", "With a U, an order of the d orbitals can distort a crystal far more than it really does."], "caution": "The crystal's structure or ground state is in some doubt; see the notes after the results.", "structure": {"cell": {"a": 5.679, "b": 5.693, "c": 11.625, "alpha": 89.04, "beta": 89.88, "gamma": 60.17}, "sites": [["Ba", "1a", 0, 0, 0], ["Ba", "1a", 0.017, 0.9944, 0.3892], ["Ba", "1a", 0.3292, 0.3336, 0.7924], ["Ba", "1a", 0.6634, 0.6662, 0.5864], ["Ba", "1a", 0.6816, 0.6683, 0.1974], ["V", "1a", 0.0009, 0.9956, 0.7034], ["V", "1a", 0.3218, 0.3363, 0.5157], ["V", "1a", 0.3272, 0.332, 0.0689], ["V", "1a", 0.3725, 0.3291, 0.292], ["V", "1a", 0.6631, 0.6657, 0.8875], ["O", "1a", 0.0514, 0.4766, 0.3988], ["O", "1a", 0.1542, 0.1665, 0.5981], ["O", "1a", 0.1637, 0.6668, 0.596], ["O", "1a", 0.1881, 0.6303, 0.1944], ["O", "1a", 0.1985, 0.186, 0.1873], ["O", "1a", 0.3272, 0.8357, 0.7931], ["O", "1a", 0.4858, 0.0326, 0.39], ["O", "1a", 0.4935, 0.4914, 0.9963], ["O", "1a", 0.4949, 0.4861, 0.3892], ["O", "1a", 0.4972, 0.9987, 0.9884], ["O", "1a", 0.6475, 0.1753, 0.5876], ["O", "1a", 0.6521, 0.1781, 0.1955], ["O", "1a", 0.8286, 0.334, 0.792], ["O", "1a", 0.8334, 0.8476, 0.7839], ["O", "1a", 0.9962, 0.5007, 0.9869]], "relaxed_in": "r²SCAN+U (U = 1 eV on V)", "starting_structure": "a calculated one from the Materials Project"}, "values": {"formation_energy_with_its_atom_put_in_its_element_eV": 3.37, "element_as": "O₂'s fitted energy", "change_of_net_moment_muB": 2.0}, "ground_state": {"method": "r²SCAN+U", "program": "dft", "energy_above_hull_meV_per_atom": 63, "magnetic_order": "antiferromagnetic"}, "notes_on_the_results": {"notes": ["Of the sites that DFT relaxed, the cheapest is O5.", "Relaxing moves the nearest atoms: 2 V by 0.19 Å outwards on average.", "The crystal's gap in r²SCAN+U is 0.69 eV, and the vacancy leaves no level deep in it, and no free electrons or holes. Its filled levels lie up to about 0.1 eV above the valence band, so any electrons that it frees lie there or lower.", "Taken as a simple anion's, the vacancy frees two electrons. A U can hold them on single atoms, so relaxations were started with them on chosen atoms, and with none chosen. In the lowest, they go mainly to 1 V at 2.0 Å and 1 V at 4.6 Å from the empty site. The moment within those atoms' spheres is 0.7 μB, against 0.0 in the crystal. Of the three starts, two ended in that state. The start with none chosen ended with them on 1 V at 2.0 Å and 1 V at 4.5 Å, at about the same energy, and with a net moment of 0.0 μB in the cell against the lowest's 2.0. Other placements may be lower.", "A learned potential (PET-OMat) gave DFT its first guesses, and found no other low minimum by pushing the atoms around this vacancy. Also relaxed: O1, 0.03 eV higher (its largest move is O's 0.42 Å); O7, 0.09 eV higher (its largest move is O's 0.48 Å); O4, 0.10 eV higher (its largest move is O's 0.47 Å); O9, 0.12 eV higher; O12, 0.16 eV higher; O13, 0.26 eV higher; O11, 0.45 eV higher; O3, 0.48 eV higher; O2, 0.51 eV higher; O8, 0.52 eV higher; O6, 0.54 eV higher; O14, 0.65 eV higher; and 2 more.", "The remaining notes are on the crystal's structure and ground state.", "The crystal's relaxation began in space group P-3m1 with 25 atoms in the primitive cell, and didn't keep that symmetry.", "The lowest calculated mixture of competing phases rests on the fitted energy of V, with which that metal's compounds are usually off by 0.1 eV for each of its atoms, and seldom by over 0.3. Alloys and other metal-rich compounds of V are left out in r²SCAN+U, and one of them might lower the mixture."]}, "run_times": {"this_property": ["The learned potential PET-OMat, relaxations of a supercell with a vacancy (99 atoms, 15 defect positions): 2.1 min on 16 vCPUs (AMD EPYC).", "r²SCAN+U relaxation in a fixed cell, 47 runs (8 k-points, spin-polarised): from 3.7 min (100 atoms, 9 steps) to 34 min (99 atoms, 36 steps) on 16 vCPUs, summing to 10 h.", "r²SCAN+U single point, 7 runs (spin-polarised): from 25 s (50 atoms, 16 k-points) to 15 min (99 atoms, 48 k-points) on 16 vCPUs, summing to 61 min.", "Together these used 182 vCPU-hours.", "Its runs, timed or not, include those on the perfect crystal, but not any shared ones behind its element's energy."]}}